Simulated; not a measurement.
{"formula": "SrPdF6", "space_group": "R-3", "property": "relaxed structure and formation energy", "method": {"name": "r²SCAN", "program": "dft", "known_error": "On oxides and halides in our tests, it missed measured formation enthalpies by 0.07 eV per atom and volumes by 1% on average. Its competing phases and elements may have used one too. Put on one zero, their energies agreed within 0.13 meV per atom in nine of ten, but about one magnetic run in fifty ended in another state."}, "notes": ["A learned potential took the relaxation's first steps, and DFT finished it. No distortion of lower symmetry was looked for, except any that an order of spins or orbitals brings, so the crystal may be unstable against one.", "The hull is built from a list of measured and predicted phases of these elements, in the same method. Most of those were relaxed by a learned potential and then loosely by DFT, which in a few left the potential's cell as it was.", "In our tests the cohesive energies of 22 transition metals missed by 0.4 eV per atom on average, and a compound carries its elements' errors in proportion.", "The formation energy is relative to fcc Sr (ferromagnetic in r²SCAN, unlike the real metal; the moments lower that metal by about 8 meV per Sr atom), fcc Pd (ferromagnetic in r²SCAN, unlike the real metal; the moments lower that metal by about 10 meV per Pd atom) and F₂ molecules.", "In our tests on compounds of Rh, Ir, Pd, Pt or Au with oxygen or a halogen, the gap in r²SCAN was typically 30 to 50% narrower than HSE06's, which may itself be too wide."], "values": {"formation_energy_eV_per_atom": -2.578, "energy_above_hull_meV_per_atom": 0, "cohesive_energy_eV_per_atom": 3.97, "band_gap_eV": 2.59, "gap_is_direct": false, "least_direct_gap_eV": 2.66, "density_g_per_cm3": 5.05, "volume_Å3_per_atom": 12.65, "magnetic_order": "none", "dimensions_of_bonding": 3, "is_polar": false, "nearest_neighbours_Å": {"Pd–F": 1.92, "Sr–F": 2.69}, "neighbours": {"Sr": "12 F at 2.69 Å [SrF₁₂ cuboctahedron]", "Pd": "6 F at 1.92 Å [PdF₆ octahedron, angles 85 to 95°]", "F": "1 Pd at 1.92 Å and 2 Sr at 2.69 Å"}, "shortest_distances_of_other_pairs_Å": {"Sr–Pd": 3.45}, "lowest_mixture_of_other_formulas": [{"formula": "PdF4", "space_group": "I4_1md", "share_of_atoms": 0.625, "formation_energy_eV_per_atom": -1.362, "structure_is_from": "the Materials Project"}, {"formula": "SrF2", "space_group": "Fm-3m", "share_of_atoms": 0.375, "formation_energy_eV_per_atom": -4.24, "structure_is_from": "the Materials Project"}], "energy_above_that_mixture_meV_per_atom": -137}, "structure": {"cell": {"a": 7.133, "c": 6.892}, "sites": [["Sr", "3a", 0, 0, 0], ["Pd", "3b", 0, 0, 0.5], ["F", "18f", 0.068, 0.2345, 0.6745]], "relaxed_in": "r²SCAN", "before_relaxation": {"source": "a guess, made by putting other elements into another crystal's structure, and relaxing or resizing it with learned potentials", "space_group": "R-3", "cell": {"a": 7.142, "c": 6.843}, "sites": [["Sr", "3a", 0, 0, 0], ["Pd", "3b", 0, 0, 0.5], ["F", "18f", 0.0622, 0.2332, 0.6758]]}}, "notes_on_the_results": {"notes": ["Through its 12 F, Sr shares faces with 2 Pd, edges with 6 Sr, and corners with 6 Pd. Through its 6 F, Pd shares faces with 2 Sr, and corners with 6 Sr.", "Another structure of this formula, one built by analogy with a form of SrNiF₆, in space group R-3m, lies 7 meV per atom above the crystal.", "The relaxed crystal is itself among the listed phases, one built by analogy with a form of BaIrF₆.", "No moments survive from a start with parallel spins.", "The band gap is indirect, from the zone-boundary point k = (0.5, 0.5, 0) to Γ. The least direct gap lies at the zone-boundary point k = (0.5, 0.5, 0). Here k is in the reciprocal axes of the conventional cell."]}, "run_times": {"relaxation_and_ground_state": ["The learned potential PET-MAD, first guess at the structure, which DFT may not use (8 atoms): 17 s on 4 vCPUs (AMD EPYC).", "r²SCAN single point, 2 runs (8 atoms): 9 s (100 k-points, spin-polarised) and 10 s (432 k-points) on 4 vCPUs (AMD EPYC).", "r²SCAN relaxation (8 atoms, 100 k-points, 5 steps): 8 s on 4 vCPUs (AMD EPYC).", "r²SCAN single point with band energies, 2 runs (8 atoms, 100 k-points): 7 s (bands at 29 k-points) and 10 s (bands at 108 k-points) on 4 vCPUs (AMD EPYC).", "Together these used 4.1 vCPU-minutes."]}}